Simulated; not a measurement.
{"formula": "Mn22GeC6", "space_group": "P-1", "property": "orbital make-up of the electronic states", "method": {"name": "r²SCAN, with Löwdin's projections of the states", "program": "our DFT code", "known_error": "In our tests on 61 crystals, our DFT code and VASP agreed within 0.05 eV on a centre and 1 point on a share nine times in ten, but another choice of orbitals often changes a share by 10 to 60% of itself, and typically moves a centre by 0.1 eV, or by 0.3 for an early metal's d and 0.7 for a metal's p."}, "notes": ["Our DFT code projects the states on free atoms' orbitals, made orthogonal by Löwdin's method, and our own script averages over energy, so counts and shares are approximate.", "A shell's centre is the mean energy of the middle 80% of its filled states, over all its element's atoms, and its marks are the means around their 10% and 90% points. Its count includes its share of the bonds, so a formally empty shell has one too.", "Energies are from the Fermi level, and states are counted down to −12 eV, or −17 for Ge 4s, Ge 4p and C 2p. A shell may have gaps between its marks, so its centre is a mean and needn't be a level. Weight in a distant band can pull a mark far out, and the centre too.", "Densities of states are of both spins, and are converged to about 5%, except beside narrow peaks and in dips. Those at the Fermi level are averaged over about 0.1 eV, so beside a steep edge they take in its tail.", "The rest of the states lies in shells that aren't named, such as most elements' outer s, or in no orbital, as between the atoms. Most metals' empty p shells aren't projected on, so their neighbours' counts and shares take in part of that weight.", "The remaining notes are on the crystal's structure and ground state.", "A non-collinear magnetic order, of which none was calculated, may be lower.", "r²SCAN can give a metal moments that are too large, or that the real one lacks, and can choose the wrong order.", "r²SCAN's large moments on Mn made several metals' volumes over 5% too large in our tests."], "caution": "The crystal's structure or ground state is in some doubt; see the notes after the results.", "values": {"filled_shells": {"Mn 3d": {"electrons_per_atom": 5.7, "centre_eV": -2.91, "lower_mark_eV": -5.1, "upper_mark_eV": -0.8}, "Ge 4s": {"electrons_per_atom": 1.5, "centre_eV": -9.92, "lower_mark_eV": -11.5, "upper_mark_eV": -4.0}, "Ge 4p": {"electrons_per_atom": 3.4, "centre_eV": -4.3, "lower_mark_eV": -7.3, "upper_mark_eV": -1.0}, "C 2p": {"electrons_per_atom": 3.5, "centre_eV": -5.19, "lower_mark_eV": -7.1, "upper_mark_eV": -2.2}}, "states_at_the_fermi_level_per_eV_per_atom": 0.59, "mean_states_per_eV_per_atom_in_ranges_from_the_fermi_level": {"−1.5 to 0 eV": 0.68, "−0.3 to 0 eV": 0.6, "0 to 0.3 eV": 0.57, "0 to 1.5 eV": 0.88}, "shares_at_the_fermi_level_percent": {"Mn 3d": 85, "C 2p": 4, "Ge 4p": 1, "the rest": 10}, "states_at_the_fermi_level_per_eV_per_atom_of_its_element": {"Mn 3d": 0.66, "Ge 4s": 0.013, "Ge 4p": 0.19, "C 2p": 0.11}}, "structure": {"cell": {"a": 7.543, "b": 7.571, "c": 7.581, "alpha": 61.14, "beta": 60.37, "gamma": 60.94}, "sites": [["Mn", "2i", 0.0087, 0.9967, 0.3407], ["Mn", "2i", 0.0095, 0.6579, 0.3433], ["Mn", "2i", 0.0151, 0.3389, 0.9837], ["Mn", "2i", 0.15, 0.6202, 0.6188], ["Mn", "2i", 0.2483, 0.2496, 0.2457], ["Mn", "2i", 0.3334, 0.999, 0.6586], ["Mn", "2i", 0.3362, 0.6561, 0.9954], ["Mn", "2i", 0.3522, 0.9869, 0.9977], ["Mn", "2i", 0.3753, 0.3791, 0.3889], ["Mn", "2i", 0.387, 0.8482, 0.3835], ["Mn", "2i", 0.3876, 0.3873, 0.8444], ["Ge", "1a", 0, 0, 0], ["C", "2i", 0.2856, 0.2934, 0.7102], ["C", "2i", 0.287, 0.7111, 0.2924], ["C", "2i", 0.2932, 0.7148, 0.7111]], "relaxed_in": "r²SCAN", "starting_structure": "a calculated one from the Alexandria database"}, "ground_state": {"method": "r²SCAN", "program": "our DFT code", "energy_above_hull_meV_per_atom": 92, "magnetic_order": "antiferromagnetic", "kind_of_order_is_decided_in_this_method": false}, "notes_on_the_results": {"notes": ["Within 1.5 eV of the Fermi level the density of states, per eV and atom and averaged over about 0.1 eV, is highest (1.19) at +1.40 eV. Within 1.5 eV of the Fermi level it is lowest (0.51) at −0.45 eV.", "The remaining notes are on the crystal's structure and ground state.", "The crystal's relaxation began in space group Fm-3m with 29 atoms in the primitive cell, and didn't keep that symmetry.", "The magnetic order is undecided, since the lowest states are too close to rank with confidence."]}, "run_times": {"this_property": ["Our DFT code, r²SCAN single point with density of states (29 atoms, 6×6×6 k-mesh, 11×11×11 k-mesh for the density of states, spin-polarised): 47 min on 16 vCPUs (Intel Xeon)."]}}